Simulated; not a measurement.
{"formula": "CsF2", "space_group": "I4/mmm", "property": "band gap", "method": {"name": "HSE06, without phonons or spin–orbit coupling", "program": "dft", "known_error": "We have no test on such magnets, and in our tests on 44 magnetic insulators of 3d metals HSE06 missed the measured gap by 0.7 eV on average."}, "notes": ["Whether the gap is direct is judged in the zone of the magnetic cell, which is twice as large as the crystal's primitive cell and folds its bands.", "The remaining notes are on the crystal's structure and ground state.", "r²SCAN can choose the wrong magnetic order, or give one to a crystal that really has none."], "values": {"band_gap_eV": 4.41, "gap_type": "direct", "least_direct_gap_eV": 4.41, "sizes_of_the_largest_moments_within_atomic_spheres_μB": {"F": 0.48}}, "structure": {"cell": {"a": 4.18, "c": 7.905}, "sites": [["Cs", "2a", 0, 0, 0], ["F", "4e", 0, 0, 0.3762]], "relaxed_in": "r²SCAN", "starting_structure": "a calculated one from the Alexandria database"}, "ground_state": {"method": "r²SCAN", "program": "dft", "energy_above_hull_meV_per_atom": 0, "band_gap_eV": 2.5, "magnetic_order": "antiferromagnetic"}, "run_times": {"this_property": ["HSE06 single point with band energies (6 atoms, 64 k-points, bands at 3 k-points, spin-polarised): 15 s on 16 vCPUs (Intel Xeon)."]}}